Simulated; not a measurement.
{"fragment": "CH2C(CH2)NCCHN", "formula": "C5H5N2", "face": "δ-Ni₂Si(100)", "about": "Part of a network of reactions for the thermal atomic layer deposition of Ni2Si on itself. The slab was cut from the crystal at rev-vdW-DF2's lattice (a = 5.016, b = 3.715, c = 7.040 Å), and is 6.9 Å thick, with its lowest 44% of atoms held and Ni outermost. In rev-vdW-DF2 it had the lowest surface energy, by only 1 to 3%, of 57 endings of 9 low-index faces that aren't polar, each in its smallest cell, at chemical potentials midway between those of the film's equilibria with its two neighbouring solids. In rev-vdW-DF2's tests of this slab with Cl, CO and an adatom, a finer k-mesh than the energies' moved an energy of adsorption by up to 0.007 eV (0.5%), a wider cell (where the site was the same) by 0.009 eV (0.7%), and more held layers by 0.07 eV (5.0%), where the percentages are of those energies' mean size. The film is taken to be this form of the crystal, though it may grow in another, or be amorphous.", "method": "Plane-wave PAW DFT. rev-vdW-DF2 made the structures and vibrations, from starts that learned potentials proposed, and r²SCAN+rVV10, optB88-vdW and RPBE are single points on those structures. optB88-vdW is close kin to rev-vdW-DF2, so their agreement shows little, and RPBE has no dispersion, so it binds large fragments too weakly. A star marks what is adsorbed. Each fragment is alone in its cell on a clean face, where a film that grows is crowded and rough. Energies are electronic, with no zero-point energy unless they say so. The slab is Ni48Si24, with its lowest 32 atoms held, in a cell of 1.05 nm² by 22.5 Å, with a dipole correction. Its k-mesh is 2×2 shifted for structures and 3×3 for energies, which are extrapolated from a Gaussian smearing of 0.2 eV. Each energy had a search for lower electronic states. rev-vdW-DF2's also tested for a magnet, and the other methods have spin only where it found one. Free molecules and solids were relaxed in rev-vdW-DF2 too, in cells and meshes of their own, and each method has one cutoff for them and the slab. Atoms count as bonded within 1.22 times the sum of their covalent radii plus 0.1 Å, and hollows of different stacking aren't told apart. Wavenumbers are with the slab held still, so by the reduced mass the stretch of a bond to one of its atoms is too low, by up to about half where that atom is much the lighter.", "search": "The learned potential PET-MAD relaxed 112 starts, which were made by docking it at random sites. It then tried 96 changes to the lowest. Another learned potential relaxed 144 more starts. DFT relaxed 4 of the proposed structures.", "known_errors": ["Against 9 binding energies of H, O and small molecules on Ru, Rh and Ir, derived from measurements, the mean absolute error was 0.33 eV (29% of the mean size) in rev-vdW-DF2, 0.49 (43%) in r²SCAN+rVV10, 0.33 (29%) in optB88-vdW and 0.29 (25%) in RPBE. In rev-vdW-DF2, all of them were too strong. RPBE's error is mostly that of NH₃ and two alkanes, which it binds too weakly or not at all. In rev-vdW-DF2, 7 differences between them of over 0.2 eV (0.61 on average) were 25% off, and 100% had the right sign. So rev-vdW-DF2 missed our pass mark (0.2 eV and 25%, with differences under 50% off and 85% right in sign). Trends between faces are barely tested. No measured case had a halogen, a precursor or a large ligand, or was on Mo or a compound.", "A random 75 early fragments were searched again, about three times as hard and from another seed. In rev-vdW-DF2 that found a state over 0.1 eV lower (3% of a mean formation energy) in 6 of them, by at most 0.8 eV. The larger ones among them had had about 50 to 65 starts on PET-MAD, where later ones have 112."], "first_starts_that_became_something_else_on_PET-MAD": {"CH2C(CH2)NCCN* + H*": 1, "cyclo[C(CH2)CH2C(CHN)N]*": 1, "cyclo[C(NCCHN)CH2CH2]*": 1}, "formation_energy_eV": {"reaction": "5 CH4(g) + 2 NH3(g) → CH2C(CH2)NCCHN* + 10.5 H2(g)", "rev-vdW-DF2": 6.49, "r²SCAN+rVV10": 7.29, "optB88-vdW": 6.38, "RPBE": 8.68, "range": "2.30 eV, 32% of their mean size (0.91 eV without RPBE)", "signs": "agree"}, "in_rev-vdW-DF2": {"bonded": "C to 1 Ni (×3); N to 1 Ni and 1 Si", "bonds_to_the_slab_Å": {"C1–Ni(s)": [2.01], "C5–Ni(s)": [2.03], "C9–Ni(s)": [1.95], "N12–Si(s)": [1.8], "N12–Ni(s)": [1.92]}, "own_bonds_Å": {"C1–C4": 1.44, "C4–C5": 1.45, "C4–N8": 1.36, "N8–C9": 1.29, "C9–C10": 1.49, "C10–N12": 1.29}, "bader_charge_e": -1.25, "bader_charges_e": {"C1": -0.15, "C4": 0.43, "C5": -0.16, "N8": -1.2, "C9": 0.5, "C10": 0.65, "N12": -1.52}, "work_function_eV": {"clean": 4.95, "with_it": 4.67}, "d_band_centre_of_the_bonded_atoms_when_clean_eV": -1.4, "largest_move_of_a_slab_atom_Å": 0.37, "wavenumbers_cm-1": "85 94 151 184 277 326 350 368 399 439 455 516 534 603 623 658 691 836 858 874 897 983 1000 1024 1247 1255 1301 1405 1418 1463 1550 2974 2988 2999 3070 3077", "poses_and_their_eV_above_it_on_the_structures_mesh": [["C to 1 Ni (×3); N to 1 Ni and 1 Si", 0.0], ["C to 1 Ni (×2); N to 1 Ni; C to 2 Ni; N to 2 Ni and 1 Si", 0.28], ["C to 1 Ni (×3); N to 1 Ni; N to 1 Ni and 1 Si", 0.29], ["C to 1 Si; C to 1 Ni; N to 1 Ni; C to 1 Ni and 1 Si; N to 1 Ni and 1 Si", 0.74]], "structure_Å": "C1 0.00 0.00 2.04; H2 0.92 -0.39 2.49; H3 -0.90 -0.54 2.35; C4 -0.12 1.43 2.04; C5 -1.40 2.12 1.99; H6 -2.23 1.54 2.41; H7 -1.35 3.15 2.37; N8 1.01 2.19 2.16; C9 2.01 2.31 1.36; C10 3.11 3.21 1.81; H11 3.12 3.53 2.86; N12 3.98 3.65 0.97; Ni(s) 0.33 -0.29 0.08; Ni(s) -2.10 2.22 0.09; Ni(s) 2.09 1.55 -0.44; Si(s) 3.72 3.12 -0.73; Ni(s) 5.26 4.82 0.14"}, "run_times": ["a search for a fragment's poses with the learned potential PET-MAD (84 atoms): 692 s on 16 vCPUs (AMD EPYC).", "relaxations with a learned potential, and not DFT (84 atoms): 26 s on one shared H100.", "rev-vdW-DF2 relaxation of a slab, 5 runs (72 to 84 atoms): 23 to 170 s each on 16 vCPUs (AMD EPYC).", "rev-vdW-DF2 single point on a slab, with a search for lower electronic states, 3 runs (72 to 84 atoms): 21 to 226 s each on 16 vCPUs (AMD EPYC).", "r²SCAN+rVV10 single point on a slab, with a search for lower electronic states, 2 runs (72 to 84 atoms): 89 to 124 s each on 16 vCPUs (AMD EPYC).", "optB88-vdW single point on a slab, with a search for lower electronic states, 2 runs (72 to 84 atoms): 32 to 58 s each on 16 vCPUs (AMD EPYC).", "RPBE single point on a slab, with a search for lower electronic states, 2 runs (72 to 84 atoms): 26 to 33 s each on 16 vCPUs (AMD EPYC).", "rev-vdW-DF2 force constants of an adsorbate by finite differences in the DFT code, 2 runs (84 atoms): 467 to 769 s each on 16 vCPUs (AMD EPYC, Intel Xeon)."]}